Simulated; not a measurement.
{"formula": "Tl3MgHg2F9", "space_group": "P-3m1", "property": "refractive index and optical absorption", "method": {"name": "r²SCAN by independent particles, moved to HSE06's gap, without excitons, local fields, phonons or spin–orbit coupling", "program": "dft", "known_error": "In our tests on 54 crystals with direct gaps over 1.2 eV, it missed the refractive index measured below the gap by 3% on average, while Abbe numbers were about a quarter too high, and absorption near the edge was often only half the measured."}, "notes": ["If p, d or f levels of Tl and Hg form a band edge, spin–orbit coupling mixes them, which can brighten a weak or forbidden transition, though not one that parity forbids, and can shrink the spread between polarisations.", "The onsets share the error of HSE06's gap. In our tests on ten halides of Tl or Pb, HSE06 without spin–orbit coupling missed the measured gap by 0.3 eV on average, either way.", "In our tests on five halides of Tl or Pb, HSE06's gap with the coupling was 0.4 to 1.0 eV narrower than the measured one.", "The remaining notes are on the crystal's structure and ground state.", "Without spin–orbit coupling, the gap in r²SCAN of a halide of Tl or Pb is typically about 10% too narrow.", "With spin–orbit coupling a gap in r²SCAN is usually too narrow, so it needn't be nearer the real one than the gap without."], "caution": "Some of these results are doubtful; see the notes after them.", "values": {"refractive_index_at_long_wavelengths": 1.79, "electronic_permittivity": 3.2, "refractive_index_at_589_nm": 1.82, "refractive_index_at_589_nm_by_polarisation": {"across c": 1.82, "along c": 1.83}, "birefringence_at_long_wavelengths": 0.003, "birefringence_at_589_nm": 0.003, "abbe_number": 32, "onset_of_direct_absorption_at_1_per_μm_eV": 4.72, "onset_above_band_gap_eV": 0.06, "onset_of_direct_absorption_at_10_per_μm_eV": 5.14, "direct_absorption_at_589_nm_per_μm": 0, "efficiency_of_an_ideal_solar_cell_0.5_μm_thick_by_direct_absorption_percent": 0.0}, "structure": {"cell": {"a": 6.181, "c": 7.483}, "sites": [["Tl", "1a", 0, 0, 0], ["Tl", "2d", "1/3", "2/3", 0.3151], ["Mg", "1b", 0, 0, 0.5], ["Hg", "2d", "1/3", "2/3", 0.8072], ["F", "3e", 0.5, 0, 0], ["F", "6i", 0.1508, 0.8492, 0.6539]], "relaxed_in": "r²SCAN", "starting_structure": "a calculated one from the Alexandria database"}, "ground_state": {"method": "r²SCAN", "program": "dft", "energy_above_hull_meV_per_atom": 27, "magnetic_order": "none"}, "notes_on_the_results": {"notes": ["Every transition is moved up by 1.26 eV, which makes the least direct gap 4.70 eV, as in HSE06. The band gap in HSE06 is 4.66 eV, and without phonons nothing is absorbed between the two.", "The transition across r²SCAN's least direct gap, at A, is weak: its Kane energy 2|p|²/m is 0.35 eV, as a mean over polarisations (0.52 across c and 0.00 along c). That is summed over the 2 transitions within about 0.03 eV of the lowest. The first transition at that point whose mean Kane energy is 1 eV or more lies 2.68 eV higher.", "Some polarisation reaches 1 per μm at 4.71 eV, and at 5.09 eV all of them do, a spread of 0.38 eV. By axis, it is first reached at 4.71 eV across c and 5.09 eV along c.", "Up to 12 eV, the mean ε₂, smoothed by 0.1 eV, has peaks of 1.2 at 5.3 eV, 3.2 at 6.2 eV, 3.6 at 7.2 eV and 5.5 at 9.5 eV.", "Spin–orbit coupling, which is left out, narrows the least direct gap by 0.17 eV, and may move the onsets by as much."]}, "run_times": {"this_property": ["HSE06 single point with band energies (15 atoms, 18 k-points, bands at 2 k-points): 17 s on 16 vCPUs (Intel Xeon).", "r²SCAN single point with independent-particle optics (15 atoms, 100 k-points, 127 bands, k·p interpolation between the k-points): 75 s on 4 vCPUs (Intel Xeon).", "r²SCAN single point with independent-particle optics (15 atoms, 100 k-points, 1 k-point for the optics, 26 empty bands): 22 s on 4 vCPUs (Intel Xeon).", "Together these used 11 vCPU-minutes."]}}